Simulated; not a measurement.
{"formula": "La2Cu4AuSn3", "space_group": "P-4m2", "property": "optical response and colour of a metal", "method": {"name": "r²SCAN", "program": "dft", "known_error": "In our tests on 21 metals, its reflectance near 633 nm missed the measured one by 4 percentage points in the median, but by 19 to 28 in copper, TiN and AuAl₂, and in an earlier test by 38 in VN."}, "notes": ["The spectrum is that of independent particles, without local fields or spin–orbit coupling. The free electrons' damping isn't calculated, but taken as 0.1 eV. The transitions between bands are smeared by 0.1 eV, and their lifetimes, which would smooth peaks and dips, are left out.", "A reflectance is a flat surface's at normal incidence, and the colour is that of its mirror reflection in daylight. They and ε are means over polarisations. The film is free-standing and has that mean ε, and the sunlight is AM1.5G. The sphere is far smaller than the wavelength, and a value for a range is a mean over photon energy.", "r²SCAN puts the filled d bands of Cu too high, so any transitions from them begin too low, in a true metal by some tenths of an eV. r²SCAN misplaces the f levels of La, so the transitions from or to them are unreliable.", "The lowest plasmon is taken as the first energy at which ε₁ rises through zero with an ε₂ under 2, or under 5 if that zero is sharp. The strongest peak of energy loss can lie far higher. Over 8 eV ε₁ often grazes zero, so the plasmon can be many eV wide, and another zero could have counted. Its energy hasn't been tested against measurement."], "values": {"unscreened_plasma_energy_of_free_electrons_eV": 4.18, "least_unscreened_plasma_energy_over_polarisations_eV": 3.23, "polarisation_of_plasmon_and_onset": "across c", "lowest_plasmon_eV": 12.77, "interband_onset_eV": null, "reflectance_percent": {"450 nm": 46, "550 nm": 50, "633 nm": 52, "650 nm": 53}, "permittivity_at_633_nm": {"ε1": -1.6, "ε2": 16}, "interband_ε2": {"0.5 eV": 56, "0.75 eV": 45, "1 eV": 32, "1.25 eV": 23, "1.5 eV": 19, "2 eV": 16, "3 eV": 10, "5 eV": 7.7}, "plasmonic_quality_−ε1/ε2_at_633_nm": 0.1, "colour_CIELAB": {"L*": 76, "a*": 1, "b*": 5, "C*": 5}, "sunlight_absorbed_by_an_opaque_piece_percent": 42, "daylight_through_a_10_nm_film_percent": 30, "width_of_hyperbolic_range_eV": 0.0, "absorption_of_a_small_sphere_in_water_um2_per_um3": {"400 to 700 nm": 20, "700 to 1350 nm": 6.3}, "mean_interband_ε2_from_800_to_2500_nm": 34}, "structure": {"cell": {"a": 4.492, "c": 10.364}, "sites": [["La", "2g", 0, 0.5, 0.2442], ["Cu", "1a", 0, 0, 0], ["Cu", "1b", 0.5, 0.5, 0], ["Cu", "2g", 0, 0.5, 0.6261], ["Au", "1c", 0.5, 0.5, 0.5], ["Sn", "1d", 0, 0, 0.5], ["Sn", "2g", 0, 0.5, 0.8707]], "relaxed_in": "r²SCAN", "starting_structure": "a calculated one from the Alexandria database"}, "ground_state": {"method": "r²SCAN", "program": "dft", "energy_above_hull_meV_per_atom": 39, "magnetic_order": "none"}, "notes_on_the_results": {"notes": ["The free electrons' plasma energy is 4.18 eV (4.6 across c and 3.2 along c). The plasmon is given for light polarised across c, where the crystal conducts best. That polarisation's ε₁ first rises through zero at 3.03 eV, but with an ε₂ of 10 that is too damped to count as a plasmon. The lowest zero that is sharp, or has little loss, is the plasmon at 12.77 eV.", "For light polarised across c, the ε₂ of the transitions between bands is already over 1 at 0.3 eV, the lowest energy that is looked at, so no onset is given. A clear window, in which it stays under 1 just above the plasmon, is looked for only where the plasmon lies under 5 eV.", "At 633 nm, depending on the polarisation, it reflects 54% across c and 50% along c, a contrast of 4 points.", "The absorption of a small sphere of it in water has no strong, clear peak between 0.5 and 5 eV, but rises to 67 μm² per μm³ by 5 eV. The sphere's plasmon needs ε₁ near −3.5 and a small ε₂.", "From 2.36 eV to 3.03 eV, ε₁ is negative for one polarisation and positive for another, and that is the widest of several such stretches. But to count as hyperbolic it has to be larger in size than ε₂ in both, and no such range is 0.05 eV wide. Within that stretch it comes nearest at 2.68 eV, where ε is −2.7 + 13i across c and 2.6 + 9.9i along c."]}, "run_times": {"this_property": ["r²SCAN single point with independent-particle optics (10 atoms, 294 k-points, 147-point k-mesh for the optics, 166 bands, k·p interpolation between the k-points): 2.2 min on 4 vCPUs (AMD EPYC)."]}}